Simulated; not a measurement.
{"material": "amorphous SiO₂/largely crystalline HfO₂ with an oxide layer of 75% Pm and 25% Pb", "family": "dipole layers between amorphous silica and largely crystalline hafnia", "design": {"dopant": "Pm", "codopant": "Pb", "share": 25}, "added_cations_1e14_per_cm2": {"Pb": 1.81, "Pm": 5.44}, "method": "Learned potentials made this structure. NEP89 quenched the two films, and PET-MAD relaxed them, and then, with every mass set to 25 u, melted the middle of the stack at 5000 K, held it at 3200 K for 4.5 ps, cooled it to 1400 K in 9 ps and then to 100 K, and relaxed it. r²SCAN in our DFT code at 500 eV (PAW, Γ point, dipole correction) then relaxed it for up to 12 steps, towards 0.12 eV/Å. Atoms tagged 0 stayed where the potentials put them, and those tagged 2 moved as one body. The undoped stacks' and crystalline oxides' values were calculated beforehand in our DFT code, with the same PAW files. A threshold shift is the vacuum step of a blank, which is the same stack with a layer of HfO₂, less this stack's. The learned potential is poor for open 4f shells, so it melted La in place of Pm, and only the DFT relaxation tells the two apart. There Pm is trivalent, with its 4f electrons held in the core, so their levels are left out of the gap.", "check_against_measurements": "This method missed its check: for six elements, differences between mean shifts were 0.32 V off, where 0.25 was allowed and predicting no change gives 0.44. That supports a large change's direction, and not its size. The other quantities are unchecked. No measured shift was compared for Pb. No measured shift was compared for Pm.", "limits": "There is no silicon channel, gate metal or fixed charge, and the layer was put at the interface by hand. The potentials have no explicit long-range electrostatics. PET-MAD's energies favour large dipoles more than r²SCAN's do, so it probably exaggerates differences between layers. The slab's free faces can set its gap. The melt's height is fixed by an assumed volume for each oxide, which the added thickness mostly repeats.", "note": "This is one small glass. Its step scatters from glass to glass by 0.6 to 1.2 V, depending on the layer, so only the mean of many is a prediction. A state's shares are as our DFT code divides it among the atoms, and another division would give other shares.", "caution": "Some of these results are doubtful; see the notes after them.", "zero_of_the_shifts": "The blank only adds HfO₂ to HfO₂, which should shift nothing, yet its vacuum step lies 0.26 ± 0.05 V from that of the stack with no layer, for an unknown cause. So the zero of these shifts is unsure by about that much, and those from the blank were mostly more negative than the measured ones.", "threshold_shift_of_all_cells_V": {"mean": -0.621, "standard_error": 0.069, "cells": 128, "mean_from_the_stack_with_no_layer": -0.356}, "r2SCAN": {"vacuum_step_hafnia_less_silica_eV": -0.973, "slab_gap_eV": 4.314, "highest_filled_state_shares": {"O": 0.81, "Si": 0.01, "Hf": 0.02, "Pm": 0.02, "Pb": 0.14}, "lowest_empty_state_shares": {"O": 0.4, "Si": 0.0, "Hf": 0.6, "Pm": 0.0, "Pb": 0.0}, "threshold_shift_V": -1.412, "largest_force_left_eV_per_angstrom": 0.093, "dopants": {"Pb": {"effective_coordination_number": 3.32, "oxygen_bond_angstrom": 2.341, "share_of_its_oxygens_on_Si": 0.43, "share_of_its_oxygens_on_Hf": 0.57}, "Pm": {"effective_coordination_number": 5.3, "oxygen_bond_angstrom": 2.342, "share_of_its_oxygens_on_Si": 0.63, "share_of_its_oxygens_on_Hf": 0.44}}, "Si_O_Si_bridges": 40, "oxygens_on_one_Si": 16, "O_O_bonds": 0}, "structure_from_the_learned_potentials": {"cell_angstrom": [10.5, 10.5, 30.0], "elements": "O Si Si Si O O O Si O O O Si Si O Si O Si Si Si O Si O O Si O O O Si Si O O O O O Si O O Si O O Si O O O O Si O O Si O O O O Si O Si O O O Si Si O O Si O O O O O O O O Hf O O Hf O O O O Hf O O Hf Hf O Hf O O O Hf O Hf O O O O O Hf O Hf O O O Hf O O Hf O O Hf Hf O O Hf O O O O Hf Hf O O O O Hf O Hf O O Hf O O O Hf O O O Hf O Hf O O Hf Pm Pm O O Pb O O O Pm Pm O Pm O Pb O O Pm O O", "tags": "1110001111100100011011100101100111000101100000110010101100000111001000012121221112122112221111122121211122121111212222112211112222121122222211211111111111111111111", "positions_angstrom": [[5.481, 0.44, 14.974], [4.06, 4.616, 11.612], [6.363, 7.449, 9.428], [1.159, 3.825, 6.224], [6.919, 7.622, 6.24], [6.469, 1.469, 6.461], [10.088, 3.956, 10.089], [9.073, 3.273, 11.25], [9.872, 0.198, 13.553], [7.724, 9.788, 11.109], [3.992, 10.095, 11.66], [8.874, 3.632, 6.55], [10.361, 4.846, 8.725], [2.21, 8.803, 13.099], [3.841, 4.795, 6.028], [1.033, 4.197, 7.811], [7.846, 0.888, 7.139], [7.376, 0.668, 10.282], [4.67, 9.946, 10.163], [4.77, 3.497, 5.629], [7.658, 8.26, 11.783], [10.264, 0.561, 10.799], [3.0, 3.656, 15.888], [8.081, 8.376, 7.124], [1.217, 0.791, 8.461], [8.437, 4.46, 12.056], [1.856, 8.238, 7.642], [3.613, 3.432, 17.44], [0.683, 10.332, 9.673], [8.982, 2.022, 6.843], [10.392, 9.069, 9.094], [5.372, 5.231, 12.302], [5.274, 8.441, 10.137], [9.085, 7.784, 12.344], [2.26, 1.358, 7.358], [3.602, 4.779, 7.627], [3.718, 9.927, 8.852], [0.085, 1.019, 12.344], [2.317, 4.683, 5.436], [8.0, 2.073, 10.866], [6.557, 0.095, 16.101], [7.567, 8.204, 8.683], [1.594, 2.268, 6.21], [10.159, 4.002, 5.598], [4.715, 6.122, 5.706], [6.066, 3.047, 6.512], [3.018, 5.88, 11.543], [5.739, 0.654, 10.194], [0.318, 7.854, 8.117], [0.245, 6.421, 8.891], [1.81, 9.617, 10.58], [8.157, 9.908, 6.583], [9.927, 1.504, 15.973], [4.162, 3.597, 8.57], [10.127, 2.556, 12.328], [2.41, 9.967, 12.038], [7.372, 3.883, 5.988], [3.384, 2.216, 8.171], [7.768, 0.681, 8.724], [3.17, 9.232, 7.475], [5.41, 7.195, 6.716], [4.173, 3.929, 10.133], [7.195, 6.986, 10.737], [9.574, 0.146, 15.206], [5.585, 6.609, 8.231], [2.811, 0.039, 6.582], [1.701, 0.849, 12.552], [9.612, 7.793, 6.996], [8.996, 4.578, 7.872], [4.389, 8.449, 6.784], [5.712, 3.369, 8.084], [8.002, 10.167, 15.378], [4.215, 0.044, 24.136], [1.786, 8.845, 20.971], [5.687, 0.046, 22.751], [0.526, 8.773, 19.343], [2.922, 8.802, 24.508], [8.207, 7.044, 22.556], [1.838, 7.215, 19.024], [4.346, 6.705, 15.149], [3.085, 3.632, 20.489], [8.21, 3.545, 22.558], [7.011, 1.443, 16.967], [4.215, 3.545, 24.138], [6.799, 5.298, 23.042], [4.681, 7.156, 18.951], [5.674, 5.332, 19.25], [5.682, 7.046, 22.748], [0.116, 1.795, 24.559], [0.115, 8.796, 24.561], [2.83, 5.688, 15.928], [9.603, 1.787, 20.285], [8.523, 3.575, 20.299], [8.792, 6.732, 15.164], [7.135, 10.494, 19.094], [2.962, 0.046, 22.55], [5.363, 8.794, 24.564], [7.003, 8.695, 20.891], [9.467, 3.545, 24.139], [6.538, 8.076, 12.945], [1.548, 5.3, 23.037], [4.841, 3.223, 19.689], [1.739, 5.195, 20.685], [1.837, 10.3, 18.845], [1.552, 1.797, 23.035], [0.431, 7.048, 22.746], [7.131, 7.04, 18.811], [6.802, 1.795, 23.044], [2.176, 1.818, 20.861], [6.549, 3.753, 14.822], [0.53, 5.493, 18.93], [5.766, 8.912, 19.26], [5.687, 3.546, 22.751], [7.083, 1.891, 20.802], [1.551, 8.798, 23.034], [0.436, 0.047, 22.745], [0.113, 5.297, 24.561], [5.36, 5.296, 24.564], [4.609, 2.21, 17.241], [3.052, 10.484, 20.422], [9.465, 7.046, 24.138], [8.213, 0.039, 22.558], [6.221, 9.299, 17.058], [9.587, 8.753, 20.786], [1.214, 5.691, 17.058], [8.538, 0.072, 20.438], [2.96, 3.548, 22.554], [9.47, 0.043, 24.137], [8.173, 5.298, 24.512], [8.176, 1.798, 24.513], [8.401, 7.03, 20.438], [2.92, 5.301, 24.508], [4.667, 0.321, 19.283], [7.019, 5.304, 20.858], [6.8, 8.796, 23.041], [2.955, 7.055, 22.552], [0.434, 3.548, 22.746], [2.923, 1.798, 24.507], [4.212, 7.047, 24.136], [5.363, 1.795, 24.564], [3.239, 7.123, 20.432], [4.294, 8.841, 20.721], [8.173, 8.795, 24.514], [6.052, 1.776, 18.848], [7.325, 5.653, 13.544], [8.383, 8.066, 16.888], [2.364, 3.31, 18.51], [10.329, 9.303, 15.729], [1.355, 4.685, 12.535], [3.379, 3.528, 12.644], [4.274, 5.386, 20.706], [1.805, 6.065, 14.27], [0.118, 7.762, 14.0], [4.758, 2.526, 14.548], [7.17, 3.702, 18.691], [0.41, 1.64, 18.241], [9.949, 3.773, 18.641], [8.169, 3.378, 16.39], [9.789, 7.159, 18.704], [9.68, 10.115, 18.614], [4.253, 7.462, 13.094], [4.298, 4.906, 17.631], [9.55, 5.362, 20.553]]}, "structure_after_r2SCAN": {"cell_angstrom": [10.5, 10.5, 30.0], "elements": "O Si Si Si O O O Si O O O Si Si O Si O Si Si Si O Si O O Si O O O Si Si O O O O O Si O O Si O O Si O O O O Si O O Si O O O O Si O Si O O O Si Si O O Si O O O O O O O O Hf O O Hf O O O O Hf O O Hf Hf O Hf O O O Hf O Hf O O O O O Hf O Hf O O O Hf O O Hf O O Hf Hf O O Hf O O O O Hf Hf O O O O Hf O Hf O O Hf O O O Hf O O O Hf O Hf O O Hf Pm Pm O O Pb O O O Pm Pm O Pm O Pb O O Pm O O", "tags": "1110001111100100011011100101100111000101100000110010101100000111001000012121221112122112221111122121211122121111212222112211112222121122222211211111111111111111111", "positions_angstrom": [[5.614, 0.862, 14.578], [4.063, 4.771, 11.536], [6.37, 7.452, 9.432], [1.159, 3.825, 6.224], [6.919, 7.622, 6.24], [6.469, 1.469, 6.461], [10.093, 3.97, 10.09], [9.021, 3.347, 11.232], [10.0, 0.176, 13.492], [7.692, 9.922, 11.097], [3.975, 10.052, 11.64], [8.874, 3.632, 6.55], [10.361, 4.846, 8.725], [2.128, 8.939, 13.095], [3.841, 4.795, 6.028], [1.033, 4.197, 7.811], [7.846, 0.888, 7.139], [7.323, 0.772, 10.257], [4.669, 9.969, 10.148], [4.77, 3.497, 5.629], [7.628, 8.416, 11.756], [10.221, 0.617, 10.744], [2.914, 4.055, 15.534], [8.081, 8.376, 7.124], [1.217, 0.791, 8.461], [8.414, 4.557, 12.013], [1.856, 8.238, 7.642], [3.489, 3.837, 17.085], [0.652, 10.352, 9.659], [8.982, 2.022, 6.843], [10.392, 9.069, 9.094], [5.324, 5.579, 12.099], [5.282, 8.465, 10.12], [9.048, 7.941, 12.318], [2.26, 1.358, 7.358], [3.602, 4.779, 7.627], [3.718, 9.927, 8.852], [0.077, 1.082, 12.274], [2.317, 4.683, 5.436], [7.912, 2.194, 10.803], [6.586, 0.494, 15.783], [7.567, 8.204, 8.683], [1.594, 2.268, 6.21], [10.159, 4.002, 5.598], [4.715, 6.122, 5.706], [6.066, 3.047, 6.512], [2.898, 5.914, 11.461], [5.686, 0.719, 10.162], [0.318, 7.854, 8.117], [0.245, 6.421, 8.891], [1.786, 9.668, 10.569], [8.157, 9.908, 6.583], [10.154, 1.666, 15.795], [4.162, 3.597, 8.57], [9.992, 2.568, 12.332], [2.378, 10.07, 12.014], [7.372, 3.883, 5.988], [3.384, 2.216, 8.171], [7.768, 0.681, 8.724], [3.17, 9.232, 7.475], [5.41, 7.195, 6.716], [4.178, 3.981, 10.111], [7.229, 7.068, 10.751], [9.689, 0.295, 15.144], [5.585, 6.609, 8.231], [2.811, 0.039, 6.582], [1.715, 1.016, 12.402], [9.612, 7.793, 6.996], [8.996, 4.578, 7.872], [4.389, 8.449, 6.784], [5.712, 3.369, 8.084], [8.072, 10.466, 15.238], [4.121, 0.548, 23.733], [1.674, 9.353, 20.552], [5.593, 0.55, 22.348], [0.414, 9.291, 18.908], [2.828, 9.306, 24.105], [8.114, 7.548, 22.153], [1.716, 7.711, 18.623], [4.196, 7.09, 14.858], [2.99, 4.121, 20.098], [8.117, 4.049, 22.154], [6.957, 1.887, 16.608], [4.121, 4.049, 23.735], [6.705, 5.802, 22.639], [4.566, 7.633, 18.55], [5.57, 5.812, 18.873], [5.588, 7.55, 22.345], [0.022, 2.299, 24.156], [0.022, 9.3, 24.158], [2.735, 6.086, 15.677], [9.512, 2.299, 19.959], [8.433, 4.076, 19.923], [8.646, 6.902, 14.991], [7.024, 10.98, 18.737], [2.868, 0.55, 22.147], [5.269, 9.298, 24.161], [6.898, 9.169, 20.486], [9.373, 4.049, 23.736], [6.459, 8.22, 12.862], [1.455, 5.804, 22.634], [4.75, 3.702, 19.316], [1.643, 5.678, 20.272], [1.743, 10.814, 18.444], [1.458, 2.301, 22.632], [0.337, 7.552, 22.343], [7.015, 7.48, 18.411], [6.708, 2.299, 22.641], [2.053, 2.311, 20.479], [6.54, 4.315, 14.701], [0.383, 6.007, 18.578], [5.648, 9.407, 18.86], [5.593, 4.05, 22.348], [6.992, 2.411, 20.402], [1.457, 9.302, 22.631], [0.342, 0.551, 22.342], [0.02, 5.801, 24.158], [5.266, 5.8, 24.161], [4.556, 2.675, 16.866], [2.947, 10.988, 20.017], [9.371, 7.55, 23.735], [8.119, 0.543, 22.155], [6.142, 9.715, 16.716], [9.496, 9.238, 20.386], [1.058, 6.132, 16.714], [8.456, 0.569, 20.047], [2.866, 4.052, 22.151], [9.376, 0.547, 23.734], [8.079, 5.802, 24.109], [8.082, 2.302, 24.11], [8.291, 7.54, 20.045], [2.826, 5.805, 24.104], [4.565, 0.827, 18.887], [6.913, 5.794, 20.465], [6.707, 9.3, 22.638], [2.862, 7.559, 22.149], [0.341, 4.052, 22.343], [2.83, 2.302, 24.104], [4.118, 7.551, 23.734], [5.27, 2.299, 24.161], [3.128, 7.62, 20.02], [4.18, 9.338, 20.304], [8.079, 9.299, 24.111], [5.979, 2.259, 18.474], [7.298, 5.943, 13.288], [8.188, 8.354, 16.553], [2.263, 3.651, 18.141], [10.27, 9.38, 15.725], [1.393, 4.609, 12.595], [3.57, 3.665, 12.637], [4.166, 5.88, 20.315], [1.639, 6.286, 14.017], [0.046, 7.921, 13.955], [4.85, 2.935, 14.473], [7.089, 4.197, 18.269], [0.333, 2.131, 18.0], [9.858, 4.258, 18.306], [8.219, 3.837, 16.096], [9.642, 7.671, 18.305], [9.586, 10.696, 18.306], [4.161, 7.626, 12.79], [4.119, 5.334, 17.314], [9.443, 5.882, 20.19]]}, "notes_on_the_results": {"known_limit": "Where our DFT code holds a lanthanide's 4f shell in the core, it uses pslibrary's PAW files with an added f projector. That projector was set by agreement with VASP, so a repeat in VASP isn't wholly independent. "}, "run_times": ["melt and quench of 2 cells with the learned potential PET-MAD, 64 runs (163 atoms): 2,333 to 4,987 s each on 4 vCPUs (AMD EPYC, Intel Xeon).", "r²SCAN relaxation in our DFT code, 128 runs (163 atoms): 156 to 1,598 s each on 16 vCPUs (AMD EPYC, Intel Xeon).", "HSE06 single point in our DFT code, 4 runs (163 atoms): 1,265 to 1,348 s each on 16 vCPUs (AMD EPYC, Intel Xeon)."]}